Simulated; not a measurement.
{"formula": "AgCu2GeF8", "space_group": "P-1", "property": "orbital make-up of the electronic states", "method": {"name": "r²SCAN+U (U = 3 eV on Cu), with Löwdin's projections of the states", "program": "our DFT code", "known_error": "In our tests on eleven compounds of Cr to Ni, VASP's U, which acts on other orbitals than our DFT code's, gave the d states 1 to 9 points more of the valence edge, in one made the lowest empty state another band's, and moved the d states' centre up by up to 0.4 eV and the anion's p down by up to 0.6 in the five where those were compared, while another choice of orbitals often changes a share by 10 to 60% of itself."}, "notes": ["Our DFT code projects the states on free atoms' orbitals, made orthogonal by Löwdin's method, and our own script averages over energy, so counts and shares are approximate.", "A shell's centre is the mean energy of the middle 80% of its filled states, over all its element's atoms, and its marks are the means around their 10% and 90% points. Its count includes its share of the bonds, so a formally empty shell has one too.", "What a shell has below the lowest energy that is counted, as in the 2s bands of N, O and F, is left out, so its count can be short.", "Energies are from the Fermi level, and states are counted down to −12 eV, or −17 for Ge 4s. A shell may have gaps between its marks, so its centre is a mean and needn't be a level. Weight in a distant band can pull a mark far out, and the centre too.", "The U lowers the filled states of the shell that it acts on and raises the empty ones, so these figures depend on its size.", "Densities of states are of both spins, and are converged to about 5%, except beside narrow peaks and in dips. Those at the Fermi level are averaged over about 0.1 eV, so beside a steep edge they take in its tail.", "The rest of the states lies in shells that aren't named, such as most elements' outer s, or in no orbital, as between the atoms. Most metals' empty p shells aren't projected on, so their neighbours' counts and shares take in part of that weight.", "The remaining notes are on the crystal's structure and ground state.", "r²SCAN+U can choose the wrong magnetic order, or give one to a crystal that really has none."], "caution": "The crystal's structure or ground state is in some doubt; see the notes after the results.", "values": {"filled_shells": {"Ag 4d": {"electrons_per_atom": 9.9, "centre_eV": -2.24, "lower_mark_eV": -3.7, "upper_mark_eV": -1.5}, "Cu 3d": {"electrons_per_atom": 9.5, "centre_eV": -2.89, "lower_mark_eV": -5.3, "upper_mark_eV": -1.8}, "Ge 4s": {"electrons_per_atom": 0.5, "centre_eV": -11.05, "lower_mark_eV": -11.2, "upper_mark_eV": -9.8}, "Ge 4p": {"electrons_per_atom": 0.7, "centre_eV": -8.27, "lower_mark_eV": -8.6, "upper_mark_eV": -6.1}, "F 2p": {"electrons_per_atom": 5.6, "centre_eV": -5.96, "lower_mark_eV": -8.2, "upper_mark_eV": -4.0}}, "states_at_the_fermi_level_per_eV_per_atom": 0.44, "mean_states_per_eV_per_atom_in_ranges_from_the_fermi_level": {"−1.5 to 0 eV": 0.17, "−0.3 to 0 eV": 0.28, "0 to 0.3 eV": 0.28, "0 to 1.5 eV": 0.059}, "shares_at_the_fermi_level_percent": {"Cu 3d": 80, "F 2p": 13, "Ag 4d": 2, "the rest": 4}, "states_at_the_fermi_level_per_eV_per_atom_of_its_element": {"Ag 4d": 0.086, "Cu 3d": 2.09, "Ge 4s": 0.016, "Ge 4p": 0.011, "F 2p": 0.088}}, "structure": {"cell": {"a": 4.723, "b": 4.845, "c": 7.042, "alpha": 80.36, "beta": 81.76, "gamma": 85.31}, "sites": [["Ag", "1a", 0, 0, 0], ["Cu", "2i", 0.4497, 0.4705, 0.228], ["Ge", "1b", 0, 0, 0.5], ["F", "2i", 0.1791, 0.7934, 0.6897], ["F", "2i", 0.2334, 0.8423, 0.3169], ["F", "2i", 0.2481, 0.2742, 0.4762], ["F", "2i", 0.3281, 0.3177, 0.9937]], "relaxed_in": "r²SCAN+U (U = 3 eV on Cu)", "starting_structure": "a calculated one from the Alexandria database"}, "ground_state": {"method": "r²SCAN+U", "program": "our DFT code", "energy_above_hull_meV_per_atom": 95, "magnetic_order": "ferromagnetic", "kind_of_order_is_decided_in_this_method": false}, "notes_on_the_results": {"notes": ["Within 1.5 eV of the Fermi level the density of states, per eV and atom and averaged over about 0.1 eV, is highest (0.60) at −1.35 eV. It stays above half of that from −1.48 to −1.18 eV. Unaveraged, it is under 0.002, as in a gap or a very light band, from about +0.18 to +1.08 eV.", "The remaining notes are on the crystal's structure and ground state.", "The magnetic order is undecided, since the lowest states are too close to rank with confidence.", "The electrons with a U may settle in several states, and this is the lowest that a search found in this cell.", "The ground state's Fermi level lies about 0.2 eV above a gap of about 0.9 eV, with 1 electron between them for every 12 atoms, and about 0.2 eV below a gap of about 0.9 eV, with 1 hole between them for every 12 atoms.", "The crystal comes out as a metal with its U, which suits insulators: a U favours moments, and an order of charges or orbitals that would open a gap can be missed."]}, "run_times": {"this_property": ["Our DFT code, r²SCAN+U single point with density of states (12 atoms, 320 k-points, 1,960-point k-mesh for the density of states, spin-polarised): 2.0 min on 16 vCPUs (AMD EPYC)."]}}